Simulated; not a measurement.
{"formula": "Ca2MnIr3Ga4", "space_group": "P-4m2", "property": "electric field gradients and quadrupole couplings", "method": {"name": "r²SCAN", "program": "dft", "known_error": "These runs use the DFT code's usual PAW data, as the ground state did."}, "notes": ["The gradients are for atoms at rest. Vzz is the tensor's principal value of largest size. A coupling is the size of eQVzz/h, for the isotope's tabulated quadrupole moment Q (Stone, IAEA, INDC(NDS)-0833, 2021). A site's number counts its element's sites in the structure's order.", "Spin–orbit coupling is left out, which can move the gradients at and beside Ir. In our tests it moved some heavy elements' by next to nothing, and Bi's in Bi₂Se₃ by over half.", "The remaining notes are on the crystal's structure and ground state.", "r²SCAN can give a metal moments that are too large, or that the real one lacks, and can choose the wrong order."], "caution": "Some of these results are doubtful; see the notes after them.", "structure": {"cell": {"a": 4.069, "c": 10.99}, "sites": [["Ca", "2g", 0, 0.5, 0.2585], ["Mn", "1a", 0, 0, 0], ["Ir", "1b", 0.5, 0.5, 0], ["Ir", "2g", 0, 0.5, 0.6343], ["Ga", "1c", 0.5, 0.5, 0.5], ["Ga", "1d", 0, 0, 0.5], ["Ga", "2g", 0, 0.5, 0.8604]], "relaxed_in": "r²SCAN", "starting_structure": "a calculated one from the Alexandria database"}, "values": {"sites": {"Ca": {"Vzz_1e21_V_per_m2": 1.96, "asymmetry": 0.11, "isotope": "43Ca", "quadrupole_coupling_size_MHz": 1.94, "highest_NQR_line_MHz": 0.415}, "Mn": {"Vzz_1e21_V_per_m2": 5.53, "asymmetry": 0.23, "isotope": "55Mn", "quadrupole_coupling_size_MHz": 44.1, "highest_NQR_line_MHz": 13.1}, "Ir1": {"Vzz_1e21_V_per_m2": 5.77, "asymmetry": 0.84, "Vzz_axis": "along c", "isotope": "191Ir", "quadrupole_coupling_size_MHz": 114, "highest_NQR_line_MHz": 63.3}, "Ir2": {"Vzz_1e21_V_per_m2": -15.3, "asymmetry": 0.28, "Vzz_axis": "along c (towards a neighbouring Ga)", "isotope": "191Ir", "quadrupole_coupling_size_MHz": 302, "highest_NQR_line_MHz": 153}, "Ga1": {"Vzz_1e21_V_per_m2": -2.48, "asymmetry": 0.09, "isotope": "69Ga", "quadrupole_coupling_size_MHz": 10.2, "highest_NQR_line_MHz": 5.13}, "Ga2": {"Vzz_1e21_V_per_m2": -1.78, "asymmetry": 0.36, "isotope": "69Ga", "quadrupole_coupling_size_MHz": 7.38, "highest_NQR_line_MHz": 3.77}, "Ga3": {"Vzz_1e21_V_per_m2": -7.26, "asymmetry": 0.94, "isotope": "69Ga", "quadrupole_coupling_size_MHz": 30.0, "highest_NQR_line_MHz": 17.1}}}, "ground_state": {"method": "r²SCAN", "program": "dft", "energy_above_hull_meV_per_atom": 59, "magnetic_order": "antiferromagnetic"}, "notes_on_the_results": {"notes": ["By Löwdin's projections in the DFT code, Ir1's d orbitals hold 8.14 electrons, and dxy + dx²−y² − (dxz + dyz)/2 − dz² is −0.06, with z along the axis of Vzz; Ir2's d orbitals hold 8.24 electrons, and dxy + dx²−y² − (dxz + dyz)/2 − dz² is +0.11, with z along the axis of Vzz. These counts move charge from anions to cations, so they compare only between sites with like neighbours, and to about 0.03 electron. A positive imbalance makes Vzz more positive, but uneven p orbitals, which aren't counted, often outweigh it.", "The gradient at Ir1 and Ir2 is less sure than the known error says.", "At Ca, Mn, Ga1, Ga2 and Ga3, a coarser mesh of k-points may change the gradient by up to a quarter, or by 0.04 × 10²¹ V/m² where it is small.", "The gradients are those of the magnetic state, whose order, uneven filling of the orbitals or slight distortion can give a site a gradient or an asymmetry that the structure's symmetry forbids. Where it makes a site's atoms differ, the largest is given. Vzz runs from +1.80 to +1.96 at Ca and from −7.26 to +7.21 at Ga3. An NQR line leaves out the hyperfine field of that order, which would split it.", "Where the asymmetry is near 1, Vzz's sign and axis say little.", "The remaining notes are on the crystal's structure and ground state.", "In its magnetic order, a distortion strains the crystal by up to 0.6%, which is averaged out in the structure that is given."]}, "run_times": {"this_property": ["r²SCAN single point with electric field gradients (20 atoms, 528 k-points, spin-polarised): 5.8 min on 16 vCPUs (Intel Xeon).", "r²SCAN single point with electric field gradients on a coarser k-mesh as a check (20 atoms, 280 k-points, spin-polarised): 1.7 min on 16 vCPUs (Intel Xeon).", "r²SCAN single point (20 atoms, 280 k-points, spin-polarised): 1.9 min on 16 vCPUs (Intel Xeon).", "Together these used 2.5 vCPU-hours."]}}